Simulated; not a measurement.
{"formula": "Ta12P7", "space_group": "P-6", "property": "relaxed structure and formation energy", "method": {"name": "r²SCAN", "program": "dft", "known_error": "On compounds other than oxides and halides in our tests, it missed measured formation enthalpies by 0.06 eV per atom and volumes by 1.6% on average. Its competing phases and elements may have used any of our builds. Put on one zero, their energies agreed within 0.13 meV per atom in nine of ten, but about one magnetic run in fifty ended in another state."}, "notes": ["A learned potential took the relaxation's first steps, and DFT finished it. No distortion of lower symmetry was looked for, except any that an order of spins or orbitals brings, so the crystal may be unstable against one.", "The values with spin–orbit coupling rest on a further run, with no atom moved. All the others leave it out.", "The hull is built from a list of measured and predicted phases of these elements, in the same method. Most of those were relaxed by a learned potential and then loosely by DFT, which in a few left the potential's cell as it was.", "In our tests the cohesive energies of 22 transition metals missed by 0.4 eV per atom on average, and a compound carries its elements' errors in proportion.", "The states at the Fermi level are averaged over about 0.1 eV.", "A label such as Ta1 counts that element's sites, in the structure's order.", "The formation energy is relative to bcc Ta and black P (measured enthalpies usually start from red P or else from white P, which lies higher).", "Our list of phases has no other structure of this formula, so none was compared."], "values": {"formation_energy_eV_per_atom": -0.815, "energy_above_hull_meV_per_atom": 47, "cohesive_energy_eV_per_atom": 7.09, "band_gap_eV": 0.0, "states_at_fermi_level_per_eV_per_atom": 0.31, "unenhanced_sommerfeld_coefficient_mJ_per_K2_per_mol_of_atoms": 0.74, "density_g_per_cm3": 13.48, "volume_Å3_per_atom": 15.48, "magnetic_order": "none", "formation_energy_with_spin_orbit_eV_per_atom": -0.819, "band_gap_with_spin_orbit_eV": 0.0, "states_at_fermi_level_with_spin_orbit_per_eV_per_atom": 0.3, "dimensions_of_bonding": 3, "is_polar": false, "nearest_neighbours_Å": {"Ta–P": 2.49}, "neighbours": {"Ta1": "4 P (2 at 2.49, 1 at 2.58 and 1 at 2.59 Å) and 10 Ta at 2.86 to 3.41 Å", "Ta2": "5 P (2 at 2.51, 2 at 2.52 and 1 at 2.61 Å) and 10 Ta at 3.10 to 3.41 Å", "Ta3": "5 P (2 at 2.61, 2 at 2.69 and 1 at 2.88 Å) and 12 Ta at 2.86 to 3.68 Å", "Ta4": "5 P (2 at 2.55, 2 at 2.61 and 1 at 2.76 Å) and 10 Ta at 2.89 to 3.68 Å", "P1": "9 Ta (3 at 2.59 and 6 at 2.61 Å)", "P2 and P3": "8 Ta at 2.49 to 2.88 Å"}, "lowest_mixture_of_other_formulas": [{"formula": "Ta2P", "space_group": "Pnnm", "share_of_atoms": 0.789, "formation_energy_eV_per_atom": -0.817, "structure_is_from": "the Materials Project"}, {"formula": "TaP", "space_group": "I4_1md", "share_of_atoms": 0.21, "formation_energy_eV_per_atom": -1.028, "structure_is_from": "the Materials Project"}], "energy_above_that_mixture_meV_per_atom": 47}, "structure": {"cell": {"a": 9.978, "c": 3.411}, "sites": [["Ta", "3j", 0.0146, 0.2668, 0], ["Ta", "3j", 0.1313, 0.6296, 0], ["Ta", "3k", 0.2005, 0.1946, 0.5], ["Ta", "3k", 0.5209, 0.1384, 0.5], ["P", "1a", 0, 0, 0], ["P", "3j", 0.4383, 0.281, 0], ["P", "3k", 0.1701, 0.4665, 0.5]], "relaxed_in": "r²SCAN", "before_relaxation": {"source": "a guess, made by putting other elements into another crystal's structure, and relaxing or resizing it with learned potentials", "space_group": "P-6", "cell": {"a": 9.964, "c": 3.407}, "sites": [["Ta", "3j", 0.0168, 0.2684, 0], ["Ta", "3j", 0.1284, 0.6267, 0], ["Ta", "3k", 0.2063, 0.1965, 0.5], ["Ta", "3k", 0.5207, 0.1357, 0.5], ["P", "1a", 0, 0, 0], ["P", "3j", 0.4388, 0.2777, 0], ["P", "3k", 0.1725, 0.4661, 0.5]]}}, "notes_on_the_results": {"notes": ["Through its 4 P, Ta1 shares edges with 8 Ta, and corners with 13 Ta (Ta–P–Ta 86 to 139°). Through their 5 P, Ta2 and Ta4 each share edges with 10 Ta, and corners with 15 Ta (Ta–P–Ta 110 to 147°). Through its 5 P, Ta3 shares edges with 12 Ta, and corners with 13 Ta (Ta–P–Ta 110 to 147°).", "The relaxed crystal is itself among the listed phases, one built by analogy with a form of V₁₂P₇.", "No lower state came from starting with parallel spins."]}, "run_times": {"relaxation_and_ground_state": ["The learned potential PET-MAD, first guess at the structure, which DFT may not use (19 atoms): 10 s on 4 vCPUs (AMD EPYC).", "r²SCAN single point, 2 runs (19 atoms): 32 s (160 k-points, light settings) and 49 s (63 k-points, spin-polarised) on 4 vCPUs (Intel Xeon).", "r²SCAN single point, 3 runs (19 atoms): from 15 s to 25 s (both of those: 160 k-points, spin-polarised, light settings) on 16 vCPUs (Intel Xeon), summing to 61 s.", "r²SCAN relaxation (19 atoms, 176 k-points, 7 steps): 25 s on 16 vCPUs (Intel Xeon).", "r²SCAN single point with band energies (19 atoms, 192 k-points, bands at 122 k-points): 35 s on 16 vCPUs (Intel Xeon).", "r²SCAN single point with density of states (19 atoms, 81 k-points, 648-point k-mesh for the density of states): 12 s on 16 vCPUs (Intel Xeon).", "r²SCAN+SOC single point with density of states (19 atoms, 81 k-points, 648-point k-mesh for the density of states): 96 s on 16 vCPUs (Intel Xeon).", "Together these used 67 vCPU-minutes."]}}